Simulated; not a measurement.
{"material": "CuPd(110) on HfO₂(210) (polar orthorhombic hafnia structure)", "family": "metal films on oxides and halides", "design": {"metal": "CuPd(110)", "substrate": "o-HfO2(210)"}, "interface": "CuPd(110) on HfO₂(210) (polar orthorhombic hafnia structure)", "metal_structure": "caesium chloride", "model": "A clean film on a clean face, at 0 K. It is strained to a common cell with at least six of its atoms to a layer, and never to a smaller one or a multiple of that, even where the two lattices match, so it usually meets the face at many different sites. The work of adhesion is the work to part them, or twice the metal's surface energy if that is less. The contact angle follows from it by the Young–Dupré equation.", "method": "r²SCAN+rVV10 with PAW at 450 eV, in the DFT code. The learned potential PET-MAD searched for the face's reconstruction and the film's placing, and DFT relaxed the lowest that it found, with the ceramic's lower half held and the film's outer layers rigid. There is no dipole correction. Each material's crystal and surface energy, and an insulator's band edges, were calculated once beforehand, and aren't among this design's timed runs.", "check_against_measurements": {"summary": "The work of adhesion was compared with published wetting, mostly read at second hand (Harding 1970, Ogino 1973, Li 1992, Gladkikh 2015, and others). Nearly all is of liquid drops, whose works were divided by 0.78, the median ratio of the liquids' measured tensions to the calculated surface energies. On 46 pairs, changes were 0.73 J/m² off, against 0.84 for predicting none, but changes of substrate alone were no better than predicting none, and Fe, Co and Ni on silica came out about 1 J/m² too low. So the least change is supported only for a change of metal. A single contact angle, fitted to all pairs, does better, at 0.60. Pairs that reacted in the laboratory were left out, though some are allowed here, such as Ti on MgO. The angle was not scored, and the height and the barrier are unchecked. Three pairs that were found later, on Y₂O₃ and BaTiO₃, were missed by 0.4 to 0.6 J/m², and leave those figures nearly as they are. Only 16 of the listed crystals were compared, so the rest are unchecked, as are films of Sb, Bi and compounds.", "properties": {"work of adhesion": {"bar": "missed, with an error in a change of 0.73 J/m² where at most 0.45 was allowed, and 73% of signs right where 80% were needed", "least_change_taken_as_resolved": "0.8 J/m²"}}, "failed": {"a work of adhesion's change between two substrates": "an error in a change of 0.68 J/m², against a bar of 0.45 and 0.60 for predicting no change"}}, "warnings": ["The film is perfectly ordered, and none of its elements is let gather at a face. Its contact angle is only formal."], "work_of_adhesion_J_per_m2": 1.42, "work_to_part_J_per_m2": 1.42, "work_to_part_before_sides_relax_J_per_m2": 1.8, "work_to_part_by_PET_MAD_J_per_m2": 0.96, "given_back_as_sides_relax_J_per_m2": {"film": 0.09, "ceramic": 0.29}, "contact_angle_degrees": 106, "metal_surface_energy_J_per_m2": 1.95, "ceramic_surface_energy_mean_of_both_faces_J_per_m2": 1.91, "first_layer_above_highest_ceramic_atom_angstrom": 1.77, "first_layer_to_nearest_ceramic_atom": {"Cu–O": {"least_angstrom": 1.88, "mean_angstrom": 2.65, "film_atoms": 9, "film_atoms_near_the_least": 4, "near_means_within_angstrom": 0.35}, "Cu–Hf": {"least_angstrom": 2.65, "mean_angstrom": 3.13, "film_atoms": 9, "film_atoms_near_the_least": 2, "near_means_within_angstrom": 0.35}, "Pd–O": {"least_angstrom": 2.05, "mean_angstrom": 2.72, "film_atoms": 9, "film_atoms_near_the_least": 4, "near_means_within_angstrom": 0.35}, "Pd–Hf": {"least_angstrom": 2.6, "mean_angstrom": 3.09, "film_atoms": 9, "film_atoms_near_the_least": 2, "near_means_within_angstrom": 0.35}}, "in_the_top_angstrom_of_a_cell_of_the_bare_face": "4 O and 2 Hf", "area_angstrom2": 114.2, "film_principal_strains": [0.0357, -0.0154], "angle_as_laid_between_film_shortest_in_plane_bond_and_face_shortest_repeat_degrees": 29.3, "k_mesh": [3, 2, 1], "electron_barrier_with_HSE06_edges_eV": 3.08, "ceramic_HSE06_gap_on_its_mesh_eV": 6.14, "barrier_range_over_the_middle_atoms_eV": 0.78, "barrier_definition": "The bulk's HSE06 conduction edge, lined up on the electrostatic potential at the slab's middle atoms, less the slab's r²SCAN+rVV10 Fermi level. The range is the span of those atoms' line-ups. That span is between single sites of a thin, relaxed slab, and isn't the mean's error. In 173 test designs the innermost atoms alone moved the mean by at most about 0.25 eV.", "bulk_HSE06_and_r2SCAN_edges_seconds_on_16_CPUs": 103, "crystals": ["HfO₂ is indexed in Pca21, with a = 5.230 Å, b = 5.018 Å, c = 5.045 Å, as DFT relaxed it. It started from the Materials Project's entry mp-685097, which PET-MAD relaxed first.", "CuPd is indexed in Pm-3m, with a = 2.966 Å, as DFT relaxed it. It started from the Crystallography Open Database's entry 9008813, which PET-MAD relaxed first."], "structure_relaxed_by_PET_MAD": {"cell_angstrom": [[0.0, -10.09, 0.0], [11.317, -5.045, 0.0], [0.0, 0.0, 27.897]], "elements": ["O", "O", "Hf", "Hf", "Hf", "Hf", "O", "O", "O", "O", "O", "O", "O", "O", "O", "O", "O", "O", "Hf", "Hf", "Hf", "Hf", "O", "O", "O", "O", "Hf", "Hf", "Hf", "Hf", "O", "O", "O", "O", "O", "O", "O", "O", "O", "O", "O", "O", "Hf", "Hf", "Hf", "Hf", "O", "O", "O", "O", "Hf", "Hf", "Hf", "Hf", "O", "O", "O", "O", "O", "O", "O", "O", "O", "O", "O", "O", "Hf", "Hf", "Hf", "Hf", "O", "O", "O", "O", "Hf", "Hf", "Hf", "Hf", "O", "O", "O", "O", "O", "O", "O", "O", "O", "O", "O", "O", "Hf", "Hf", "Hf", "Hf", "O", "O", "Pd", "Pd", "Pd", "Pd", "Pd", "Pd", "Pd", "Pd", "Pd", "Cu", "Cu", "Cu", "Cu", "Cu", "Cu", "Cu", "Cu", "Cu", "Pd", "Pd", "Pd", "Pd", "Pd", "Pd", "Pd", "Pd", "Pd", "Cu", "Cu", "Cu", "Cu", "Cu", "Cu", "Cu", "Cu", "Cu", "Pd", "Pd", "Pd", "Pd", "Pd", "Pd", "Pd", "Pd", "Pd", "Cu", "Cu", "Cu", "Cu", "Cu", "Cu", "Cu", "Cu", "Cu", "Pd", "Pd", "Pd", "Pd", "Pd", "Pd", "Pd", "Pd", "Pd", "Cu", "Cu", "Cu", "Cu", "Cu", "Cu", "Cu", "Cu", "Cu"], "positions_angstrom": [[10.199, -9.206, 5.508], [10.199, -14.25, 5.508], [0.212, -8.022, 6.302], [0.212, -2.978, 6.302], [5.941, -9.956, 6.146], [5.941, -4.911, 6.146], [4.4, -8.933, 5.5], [4.4, -3.888, 5.5], [7.528, -8.741, 6.277], [7.528, -3.696, 6.277], [7.642, -6.174, 6.505], [7.642, -11.219, 6.505], [1.828, -9.152, 6.467], [1.828, -4.107, 6.467], [1.839, -6.641, 6.583], [1.839, -1.596, 6.583], [5.186, -6.652, 6.861], [5.186, -11.697, 6.861], [3.476, -7.803, 6.874], [3.476, -2.758, 6.874], [9.126, -9.978, 7.008], [9.126, -4.933, 7.008], [10.366, -6.66, 7.223], [10.366, -11.705, 7.223], [5.681, -9.193, 7.959], [5.681, -4.148, 7.959], [7.016, -7.485, 7.928], [7.016, -12.53, 7.928], [1.586, -10.247, 8.193], [1.586, -5.202, 8.193], [11.048, -9.111, 8.012], [11.048, -14.156, 8.012], [3.173, -8.876, 8.583], [3.173, -3.831, 8.583], [3.252, -6.34, 8.79], [3.252, -11.385, 8.79], [8.513, -8.822, 8.686], [8.513, -13.867, 8.686], [8.553, -6.32, 8.994], [8.553, -11.365, 8.994], [0.805, -6.847, 9.258], [0.805, -1.802, 9.258], [10.24, -7.563, 9.221], [10.24, -12.608, 9.221], [4.739, -10.086, 9.523], [4.739, -5.041, 9.523], [5.848, -6.874, 9.529], [5.848, -11.919, 9.529], [1.336, -9.373, 10.243], [1.332, -4.324, 10.258], [2.482, -7.618, 10.295], [2.486, -2.575, 10.288], [8.347, -10.048, 10.564], [8.341, -5.012, 10.563], [6.465, -9.332, 10.543], [6.46, -4.293, 10.538], [10.005, -8.815, 10.842], [10.003, -13.865, 10.829], [10.092, -6.288, 11.107], [10.098, -11.325, 11.109], [4.006, -8.872, 11.042], [3.995, -3.833, 11.044], [4.096, -6.362, 11.251], [4.088, -11.402, 11.236], [7.568, -6.594, 11.797], [7.549, -11.626, 11.783], [5.742, -7.655, 11.596], [5.722, -2.618, 11.585], [0.287, -10.073, 11.87], [0.285, -5.009, 11.888], [1.559, -6.705, 11.893], [1.571, -1.691, 11.903], [8.227, -9.211, 12.618], [8.224, -4.168, 12.592], [9.438, -7.496, 12.708], [9.442, -12.563, 12.672], [3.844, -10.244, 12.877], [3.838, -5.229, 12.904], [2.068, -9.221, 12.914], [2.072, -4.191, 12.987], [5.454, -9.086, 13.182], [5.446, -4.046, 13.169], [5.477, -6.553, 13.378], [5.444, -11.603, 13.356], [10.936, -8.723, 13.272], [10.936, -13.776, 13.235], [11.026, -6.246, 13.596], [11.008, -11.294, 13.631], [2.958, -6.506, 14.316], [2.878, -1.301, 14.342], [1.271, -7.552, 13.769], [1.274, -2.484, 13.792], [7.031, -10.443, 13.664], [7.031, -5.355, 13.695], [8.391, -6.776, 14.27], [8.354, -11.875, 14.198], [11.138, -15.94, 16.045], [7.188, -14.321, 16.211], [14.717, -17.728, 16.131], [12.229, -13.211, 16.32], [8.406, -11.524, 16.232], [4.855, -9.733, 16.141], [9.777, -8.746, 16.148], [5.99, -6.995, 16.137], [13.442, -10.346, 16.125], [13.674, -15.302, 15.944], [9.722, -13.777, 16.162], [5.88, -12.096, 16.137], [14.758, -12.618, 15.994], [10.924, -11.025, 15.774], [7.289, -9.229, 16.235], [12.225, -18.242, 16.373], [8.608, -16.505, 16.125], [4.696, -14.847, 16.164], [12.943, -16.736, 18.225], [9.084, -15.176, 18.221], [5.3, -13.46, 18.233], [14.166, -14.022, 18.153], [10.374, -12.294, 18.183], [6.587, -10.681, 18.249], [11.56, -9.658, 18.194], [7.91, -7.802, 18.227], [4.07, -6.194, 18.197], [11.562, -14.626, 18.256], [7.861, -12.913, 18.274], [4.11, -11.198, 18.158], [12.92, -11.772, 18.26], [9.061, -10.085, 18.227], [5.382, -8.396, 18.227], [10.446, -17.373, 18.163], [6.558, -15.718, 18.238], [14.086, -19.074, 18.206], [10.991, -15.982, 20.299], [7.219, -14.301, 20.299], [14.764, -17.664, 20.299], [12.249, -13.18, 20.299], [8.476, -11.498, 20.299], [4.704, -9.816, 20.299], [9.734, -8.695, 20.299], [5.962, -7.014, 20.299], [13.506, -10.377, 20.299], [13.506, -15.422, 20.299], [9.734, -13.74, 20.299], [5.961, -12.058, 20.299], [14.764, -12.619, 20.299], [10.991, -10.937, 20.299], [7.219, -9.256, 20.299], [12.249, -18.224, 20.299], [8.476, -16.543, 20.299], [4.704, -14.861, 20.299], [12.877, -16.823, 22.396], [9.105, -15.141, 22.396], [5.333, -13.46, 22.396], [14.135, -14.02, 22.396], [10.362, -12.339, 22.396], [6.59, -10.657, 22.396], [11.62, -9.536, 22.396], [7.848, -7.854, 22.396], [4.075, -6.173, 22.396], [11.62, -14.581, 22.397], [7.848, -12.899, 22.397], [4.075, -11.218, 22.397], [12.877, -11.778, 22.397], [9.105, -10.097, 22.397], [5.333, -8.415, 22.397], [10.362, -17.384, 22.397], [6.59, -15.702, 22.397], [14.135, -19.065, 22.397]]}, "structure_relaxed_by_DFT": {"cell_angstrom": [[0.0, -10.09, 0.0], [11.317, -5.045, 0.0], [0.0, 0.0, 27.897]], "elements": ["O", "O", "Hf", "Hf", "Hf", "Hf", "O", "O", "O", "O", "O", "O", "O", "O", "O", "O", "O", "O", "Hf", "Hf", "Hf", "Hf", "O", "O", "O", "O", "Hf", "Hf", "Hf", "Hf", "O", "O", "O", "O", "O", "O", "O", "O", "O", "O", "O", "O", "Hf", "Hf", "Hf", "Hf", "O", "O", "O", "O", "Hf", "Hf", "Hf", "Hf", "O", "O", "O", "O", "O", "O", "O", "O", "O", "O", "O", "O", "Hf", "Hf", "Hf", "Hf", "O", "O", "O", "O", "Hf", "Hf", "Hf", "Hf", "O", "O", "O", "O", "O", "O", "O", "O", "O", "O", "O", "O", "Hf", "Hf", "Hf", "Hf", "O", "O", "Pd", "Pd", "Pd", "Pd", "Pd", "Pd", "Pd", "Pd", "Pd", "Cu", "Cu", "Cu", "Cu", "Cu", "Cu", "Cu", "Cu", "Cu", "Pd", "Pd", "Pd", "Pd", "Pd", "Pd", "Pd", "Pd", "Pd", "Cu", "Cu", "Cu", "Cu", "Cu", "Cu", "Cu", "Cu", "Cu", "Pd", "Pd", "Pd", "Pd", "Pd", "Pd", "Pd", "Pd", "Pd", "Cu", "Cu", "Cu", "Cu", "Cu", "Cu", "Cu", "Cu", "Cu", "Pd", "Pd", "Pd", "Pd", "Pd", "Pd", "Pd", "Pd", "Pd", "Cu", "Cu", "Cu", "Cu", "Cu", "Cu", "Cu", "Cu", "Cu"], "positions_angstrom": [[10.199, -9.206, 5.508], [10.199, -14.25, 5.508], [0.212, -8.022, 6.302], [0.212, -2.978, 6.302], [5.941, -9.956, 6.146], [5.941, -4.911, 6.146], [4.4, -8.933, 5.5], [4.4, -3.888, 5.5], [7.528, -8.741, 6.277], [7.528, -3.696, 6.277], [7.642, -6.174, 6.505], [7.642, -11.219, 6.505], [1.828, -9.152, 6.467], [1.828, -4.107, 6.467], [1.839, -6.641, 6.583], [1.839, -1.596, 6.583], [5.186, -6.652, 6.861], [5.186, -11.697, 6.861], [3.476, -7.803, 6.874], [3.476, -2.758, 6.874], [9.126, -9.978, 7.008], [9.126, -4.933, 7.008], [10.366, -6.66, 7.223], [10.366, -11.705, 7.223], [5.681, -9.193, 7.959], [5.681, -4.148, 7.959], [7.016, -7.485, 7.928], [7.016, -12.53, 7.928], [1.586, -10.247, 8.193], [1.586, -5.202, 8.193], [11.048, -9.111, 8.012], [11.048, -14.156, 8.012], [3.173, -8.876, 8.583], [3.173, -3.831, 8.583], [3.252, -6.34, 8.79], [3.252, -11.385, 8.79], [8.513, -8.822, 8.686], [8.513, -13.867, 8.686], [8.553, -6.32, 8.994], [8.553, -11.365, 8.994], [0.805, -6.847, 9.258], [0.805, -1.802, 9.258], [10.24, -7.563, 9.221], [10.24, -12.608, 9.221], [4.739, -10.086, 9.523], [4.739, -5.041, 9.523], [5.848, -6.874, 9.529], [5.848, -11.919, 9.529], [1.345, -9.378, 10.228], [1.341, -4.328, 10.245], [2.488, -7.618, 10.293], [2.491, -2.573, 10.286], [8.348, -10.044, 10.562], [8.347, -5.006, 10.561], [6.463, -9.338, 10.536], [6.459, -4.301, 10.534], [10.012, -8.815, 10.832], [10.015, -13.868, 10.815], [10.104, -6.284, 11.092], [10.111, -11.321, 11.086], [4.01, -8.865, 11.032], [3.997, -3.825, 11.034], [4.103, -6.353, 11.248], [4.093, -11.394, 11.237], [7.582, -6.603, 11.76], [7.559, -11.636, 11.74], [5.755, -7.644, 11.589], [5.736, -2.607, 11.584], [0.301, -10.073, 11.863], [0.294, -5.01, 11.881], [1.563, -6.709, 11.876], [1.568, -1.7, 11.885], [8.225, -9.204, 12.593], [8.23, -4.164, 12.57], [9.44, -7.492, 12.686], [9.452, -12.555, 12.646], [3.85, -10.235, 12.876], [3.848, -5.226, 12.901], [2.07, -9.218, 12.882], [2.073, -4.199, 12.964], [5.468, -9.074, 13.152], [5.457, -4.039, 13.142], [5.498, -6.546, 13.375], [5.462, -11.592, 13.36], [10.931, -8.724, 13.252], [10.935, -13.779, 13.216], [11.038, -6.242, 13.583], [11.021, -11.291, 13.606], [2.98, -6.534, 14.262], [2.864, -1.293, 14.292], [1.268, -7.559, 13.762], [1.271, -2.499, 13.782], [7.034, -10.414, 13.672], [7.039, -5.33, 13.695], [8.403, -6.756, 14.226], [8.379, -11.838, 14.136], [11.144, -15.982, 15.949], [7.224, -14.303, 16.135], [14.702, -17.787, 16.028], [12.233, -13.263, 16.248], [8.397, -11.561, 16.165], [4.894, -9.742, 16.023], [9.783, -8.772, 16.066], [5.968, -7.029, 16.017], [13.486, -10.359, 16.04], [13.712, -15.335, 15.918], [9.74, -13.8, 16.112], [5.86, -12.12, 16.056], [14.744, -12.668, 15.92], [10.951, -11.05, 15.775], [7.319, -9.241, 16.197], [12.219, -18.278, 16.327], [8.582, -16.534, 16.075], [4.746, -14.858, 16.12], [12.957, -16.75, 18.122], [9.096, -15.202, 18.134], [5.319, -13.462, 18.147], [14.188, -14.038, 18.073], [10.379, -12.319, 18.1], [6.58, -10.711, 18.147], [11.566, -9.689, 18.114], [7.911, -7.812, 18.146], [4.074, -6.226, 18.098], [11.571, -14.656, 18.171], [7.881, -12.933, 18.202], [4.116, -11.219, 18.038], [12.926, -11.793, 18.151], [9.059, -10.105, 18.138], [5.4, -8.42, 18.132], [10.46, -17.398, 18.079], [6.553, -15.738, 18.119], [14.103, -19.095, 18.124], [10.994, -16.0, 20.188], [7.222, -14.318, 20.188], [14.766, -17.682, 20.188], [12.251, -13.197, 20.188], [8.479, -11.516, 20.188], [4.707, -9.834, 20.188], [9.736, -8.713, 20.188], [5.964, -7.031, 20.188], [13.509, -10.394, 20.188], [13.509, -15.439, 20.188], [9.736, -13.758, 20.188], [5.964, -12.076, 20.188], [14.766, -12.637, 20.188], [10.994, -10.955, 20.188], [7.221, -9.274, 20.188], [12.251, -18.242, 20.188], [8.479, -16.56, 20.188], [4.706, -14.879, 20.188], [12.88, -16.841, 22.285], [9.108, -15.159, 22.285], [5.335, -13.477, 22.285], [14.138, -14.038, 22.285], [10.365, -12.356, 22.285], [6.593, -10.675, 22.285], [11.623, -9.554, 22.285], [7.85, -7.872, 22.285], [4.078, -6.19, 22.285], [11.623, -14.599, 22.285], [7.85, -12.917, 22.285], [4.078, -11.235, 22.285], [12.88, -11.796, 22.285], [9.108, -10.114, 22.285], [5.335, -8.433, 22.285], [10.365, -17.401, 22.285], [6.593, -15.72, 22.285], [14.138, -19.083, 22.285]]}, "run_times": ["search of a film's placings with PET-MAD (168 atoms): 217 s on 16 vCPUs (Intel Xeon).", "r²SCAN+rVV10 relaxation of a slab, 5 runs (72 to 168 atoms): 79 to 626 s each on 16 vCPUs (AMD EPYC, Intel Xeon).", "r²SCAN+rVV10 levels of a slab (168 atoms): 290 s on 16 vCPUs (AMD EPYC)."]}